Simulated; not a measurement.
{"formula": "AgMg2GaSe4", "space_group": "I-42m", "property": "orbital make-up of the electronic states", "method": {"name": "r²SCAN+rVV10, with Löwdin's projections of the states", "program": "our DFT code", "known_error": "In our tests on 61 crystals, our DFT code and VASP agreed within 0.05 eV on a centre and 1 point on a share nine times in ten, but another choice of orbitals often changes a share by 10 to 60% of itself, and typically moves a centre by 0.1 eV, or by 0.3 for an early metal's d and 0.7 for a metal's p."}, "notes": ["Our DFT code projects the states on free atoms' orbitals, made orthogonal by Löwdin's method, and our own script averages over energy, so counts and shares are approximate.", "A shell's centre is the mean energy of the middle 80% of its filled states, over all its element's atoms, and its marks are the means around their 10% and 90% points. Its count includes its share of the bonds, so a formally empty shell has one too.", "Energies are from the valence-band top, and states are counted down to −12 eV, or −17 for Ga 4s, Ga 4p and Se 4p. A shell may have gaps between its marks, so its centre is a mean and needn't be a level. Weight in a distant band can pull a mark far out, and the centre too.", "The shares of the highest filled and the lowest empty state are means over any states that are degenerate with them. Those within 0.3 eV can differ, since a flatter band nearby can outweigh that state.", "These states are calculated without spin–orbit coupling, which would split Se 4p.", "The remaining notes are on the crystal's structure and ground state.", "r²SCAN+rVV10 puts Cu's and Ag's filled d levels too high, so such a compound's gap is typically 0.6 to 1.1 eV too narrow, and can close."], "caution": "Some of these results are doubtful; see the notes after them.", "structure": {"cell": {"a": 5.985, "c": 11.283}, "sites": [["Ag", "2a", 0, 0, 0], ["Mg", "4d", 0, 0.5, 0.25], ["Ga", "2b", 0, 0, 0.5], ["Se", "8i", 0.2322, 0.2322, 0.3769]], "relaxed_in": "r²SCAN+rVV10", "starting_structure": "a calculated one, made by putting other elements into a structure from the Materials Project or the Crystallography Open Database and relaxing it with the learned potential PET-OMat"}, "values": {"filled_shells": {"Ag 4d": {"electrons_per_atom": 9.9, "centre_eV": -2.64, "lower_mark_eV": -3.6, "upper_mark_eV": -0.7}, "Ga 4s": {"electrons_per_atom": 1.0, "centre_eV": -7.28, "lower_mark_eV": -13.0, "upper_mark_eV": -5.0}, "Ga 4p": {"electrons_per_atom": 1.7, "centre_eV": null, "lower_mark_eV": null, "upper_mark_eV": -1.7}, "Se 4p": {"electrons_per_atom": 5.0, "centre_eV": -2.2, "lower_mark_eV": -4.3, "upper_mark_eV": -0.4}}, "shares_within_0.3_eV_of_the_valence_band_top_percent": {"Se 4p": 74, "Ag 4d": 22, "the rest": 4}, "shares_within_0.3_eV_of_the_conduction_band_bottom_percent": {"Ga 4s": 16, "Se 4p": 13, "Ag 4d": 1, "Ga 4p": 1, "the rest": 70}, "shares_of_the_highest_filled_state_percent": {"Se 4p": 79, "Ag 4d": 17, "the rest": 3}, "shares_of_the_lowest_empty_state_percent": {"Ga 4s": 16, "Se 4p": 6, "Ag 4d": 1, "the rest": 77}}, "ground_state": {"method": "r²SCAN+rVV10", "program": "our DFT code", "energy_above_hull_meV_per_atom": 17, "magnetic_order": "none"}, "notes_on_the_results": {"notes": ["Part of Ga 4p lies far down, among the s bands, which pull its lower mark down to −12.3 eV, and can pull its centre too, which comes out at −5.71 eV, so neither is given as a value.", "The rest of the states lies in shells that aren't named, such as most elements' outer s, or in no orbital, as between the atoms. At the conduction-band bottom it is so large that the named shells are a poor description. Most metals' empty p shells aren't projected on, so their neighbours' counts and shares take in part of that weight."]}, "run_times": {"this_property": ["Our DFT code, r²SCAN+rVV10 single point with density of states (8 atoms, 5×5×5 k-mesh, 11×11×11 k-mesh for the density of states): 25 s on 16 vCPUs (Intel Xeon)."]}}